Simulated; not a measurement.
{"formula": "CrFe4Ga", "space_group": "Imma", "property": "plasma frequency and Fermi velocity", "method": {"name": "r²SCAN", "program": "The DFT code and BoltzTraP2 26.3.1", "known_error": "In our tests on 28 metals, its plasma frequencies missed the measured ones by 13% in the median and were mostly too high, most of all in the magnets Fe and FeSn, at 1.7 and 2.6 times the measured."}, "notes": ["BoltzTraP2 interpolated the bands from 1619 irreducible k-points. The sums over the Fermi surface are at 300 K, without spin–orbit coupling. The plasma frequency is Drude's, unscreened. All electrons are taken to have one mean free path λ, which isn't calculated. Correlations that make electrons heavier are left out.", "These are the figures of the magnetic order that is given, and can change much with that order.", "The remaining notes are on the crystal's structure and ground state.", "r²SCAN puts the magnetic metals Cr, Fe and Co too low in energy beside many of their compounds, so one that has been made can seem unstable, most of all where that element is among its competing phases.", "r²SCAN can give a metal moments that are too large, or that the real one lacks, and can choose the wrong order."], "structure": {"cell": {"a": 4.178, "b": 8.493, "c": 8.322}, "sites": [["Cr", "4e", 0, 0.25, 0.1286], ["Fe", "8h", 0, 0.0793, 0.8776], ["Fe", "8h", 0, 0.0739, 0.3714], ["Ga", "4e", 0, 0.25, 0.6174]], "relaxed_in": "r²SCAN", "starting_structure": "a calculated one from the Alexandria database"}, "values": {"plasma_frequency_eV": 3.36, "rms_fermi_velocity_1e5_m_per_s": 2.98, "resistivity_times_mean_free_path_1e-16_ohm_m2": 15.7, "lowest_plasma_frequency_eV": 3.08, "highest_plasma_frequency_eV": 3.73, "resistivity_times_mean_free_path_along_best_axis_1e-16_ohm_m2": 12.5, "resistivity_times_mean_free_path_along_worst_axis_1e-16_ohm_m2": 21.3, "spin_polarisation_of_current_percent": 54}, "ground_state": {"method": "r²SCAN", "program": "dft", "energy_above_hull_meV_per_atom": 131, "magnetic_order": "ferrimagnetic"}, "notes_on_the_results": {"notes": ["The plasma frequency is 3.73 eV along a, 3.23 along c and 3.08 along b, with a root mean square of 3.36.", "The resistivity times λ is 12.5 × 10⁻¹⁶ Ω m² along a, 15.6 along c and 21.3 along b, with a harmonic mean of 15.7.", "The mean plasma frequency is 2.95 eV for the majority spin and 1.61 eV for the minority spin, which add in squares. In these sums the two spins have 0.18 and 0.42 states per eV and atom, with root-mean-square velocities of 4.73 and 1.71 × 10⁵ m/s. With one relaxation time, the current's spin polarisation is 54%, in favour of the majority spin."]}, "run_times": {"this_property": ["r²SCAN single point with band energies, 11 runs (12 atoms, 576 k-points, spin-polarised): from 19 s (bands at 98 k-points) to 2.1 min (bands at 405 k-points) on 16 vCPUs, summing to 8.1 min.", "BoltzTraP2, band interpolation and Boltzmann transport, 4 runs (12 atoms, 17 bands): from 8 s (98 irreducible k-points) to 24 s (1,619 irreducible k-points) on 4 vCPUs (AMD EPYC), summing to 52 s.", "Together these used 2.2 vCPU-hours."]}}